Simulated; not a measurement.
{"material": "amorphous B₀.₉Si₀.₁O₁.₅₅ on Ge₇Sn", "family": "amorphous insulators on silicon, germanium and other cubic channels", "design": {"channel": "Ge7Sn", "host": "B", "guest": "Si", "share": 0.1, "nitrogen": 0}, "what": "one periodic stack of amorphous B₀.₉Si₀.₁O₁.₅₅ and Ge₇Sn(001), with two interfaces", "formula": "Sn12B58Ge76O115Si6", "method": "A stack is periodic, with two abrupt interfaces on Ge₇Sn(001), and has no native oxide, interlayer, hydrogen or fixed charge. The insulator has just enough extra anions to take the electrons of the faces' cut bonds. The channel is an unstrained, ordered cell of eight atoms, and not a random alloy. The insulator was melted and quenched between the faces by the learned potential PET-MAD, with every mass set to 25 u, under restraints that keep the channel whole, its back bonds free of anions, the anions apart and the film unpolarised. Then r²SCAN relaxed it for up to about eight steps at one k-point, with the channel's inner planes held, and lined up the two sides by the potentials at their atoms. The insulator's edges are medians over 6 cells of the glass alone, which PET-MAD quenched and r²SCAN relaxed. They are from PBE0 with 1/ε∞ of exact exchange, in one snapshot of PET-MAD's zero-point and 300 K vibrations. The channel's edges are HSE06's at r²SCAN's lattice, with the valence edge raised as spin–orbit coupling raises r²SCAN's. The code is our DFT code, but for the channel's lattice and spin–orbit shift and the glass's ε∞, which are VASP's.", "check_against_measurements": {"summary": "This method failed its check, against internal photoemission from one group on 12 channels and photoemission from seven groups on silicon. Between channels, a change in the insulator's conduction edge over the channel's valence edge was 0.68 eV off (root mean square), where 0.5 was allowed and predicting no change gives 0.70. A change of insulator was 0.69 eV off for electrons, against 0.64, and 0.87 for holes, against 0.92. Without silica, both were about twice as far off as predicting no change. Against internal photoemission, the conduction edges of insulators other than silica lay 0.5 eV too low on silicon, on average, and 0.5 eV too high on germanium. Barriers for holes were 0.7 eV too high on average, and Al₂O₃'s and HfO₂'s on silicon 0.9 to 2.3 eV too high. Nine of the alloy channels weren't compared, SiGe among them. The channel's gap, which the barrier for electrons subtracts, is unchecked, as are the density, the permittivity and the bonds.", "properties": {}}, "caveats": ["The potential feels no long-range field, and it sets where the ions near the interface end up, and so the interface's dipole. Melting eight pairs again in r²SCAN moved their mean barriers by up to 0.7 eV, and the standard errors leave that out.", "A stack has a gap if r²SCAN gives it over 0.3 eV at its one k-point. The others are averaged in, and the mean is unsound if they are the majority.", "By our own rule, a cell is partly crystallised if its cations' strongest Bragg peak is over half a perfect crystal's. Glassy ones have 0.15 to 0.4 of it, and some lie between.", "The hybrid's gaps of these glasses can miss those of real films by about 2 eV either way. Silica's is 9.9 eV against a measured 8.9 (Afanas'ev and Stesmans, 2000)."], "caution": "Some of these results are doubtful; see the notes after them.", "this_stack": {"electron_barrier_ev": 5.137, "hole_barrier_ev": 5.496, "r2scan_gap_at_one_k_point_ev": 0.642}, "mean_of_all_stacks": {"electron_barrier_ev": 4.95, "hole_barrier_ev": 5.682, "percent_with_a_gap": 90.0}, "partly_crystallised": false, "strongest_bragg_peak_of_the_cations": 0.103, "mean_atom_of_the_channel_faces": {"bonds_to_insulator_anions": 2.062, "bonds_to_insulator_cations": 0.0, "bonds_along_the_face": 0.0, "share_with_under_four_bonds": 0.062}, "largest_force_left_ev_angstrom": 0.905, "quench_ps": 13.8, "structure_from_learned_potential": {"lattice_angstrom": [[11.592, 0.0, 0.0], [0.0, 11.592, 0.0], [0.0, 0.0, 34.531]], "sites_fractional": [["Ge", 0.055, 0.999, 0.4228], ["Ge", 0.229, 0.2256, 0.4216], ["Ge", 0.0411, 0.5168, 0.4212], ["Ge", 0.2534, 0.7137, 0.4343], ["Ge", 0.5562, 0.012, 0.4244], ["Ge", 0.7491, 0.2265, 0.4179], ["Ge", 0.5907, 0.5377, 0.4227], ["Ge", 0.7422, 0.7633, 0.4156], ["Ge", 0.1341, 0.3702, 0.3783], ["Sn", 0.3857, 0.1111, 0.3839], ["Ge", 0.1498, 0.8572, 0.3787], ["Sn", 0.3965, 0.6116, 0.3856], ["Ge", 0.6305, 0.3684, 0.3799], ["Sn", 0.8964, 0.1037, 0.3794], ["Ge", 0.6288, 0.8814, 0.3721], ["Sn", 0.8754, 0.613, 0.3802], ["Ge", 0.0037, 0.2548, 0.3365], ["Ge", 0.2498, 0.9951, 0.3364], ["Ge", 0.0034, 0.755, 0.3376], ["Ge", 0.2542, 0.4994, 0.3376], ["Ge", 0.5024, 0.2499, 0.3379], ["Ge", 0.7537, 0.0011, 0.3332], ["Ge", 0.4987, 0.7525, 0.3365], ["Ge", 0.745, 0.4903, 0.3354], ["Ge", 0.125, 0.125, 0.2951], ["Ge", 0.375, 0.375, 0.2951], ["Ge", 0.125, 0.625, 0.2951], ["Ge", 0.375, 0.875, 0.2951], ["Ge", 0.625, 0.125, 0.2951], ["Ge", 0.875, 0.375, 0.2951], ["Ge", 0.625, 0.625, 0.2951], ["Ge", 0.875, 0.875, 0.2951], ["Ge", 0.0041, 0.9959, 0.2546], ["Ge", 0.2459, 0.2541, 0.2546], ["Ge", 0.0041, 0.4959, 0.2546], ["Ge", 0.2459, 0.7541, 0.2546], ["Ge", 0.5041, 0.9959, 0.2546], ["Ge", 0.7459, 0.2541, 0.2546], ["Ge", 0.5041, 0.4959, 0.2546], ["Ge", 0.7459, 0.7541, 0.2546], ["Ge", 0.125, 0.375, 0.2112], ["Sn", 0.375, 0.125, 0.2112], ["Ge", 0.125, 0.875, 0.2112], ["Sn", 0.375, 0.625, 0.2112], ["Ge", 0.625, 0.375, 0.2112], ["Sn", 0.875, 0.125, 0.2112], ["Ge", 0.625, 0.875, 0.2112], ["Sn", 0.875, 0.625, 0.2112], ["Ge", 0.0041, 0.2541, 0.1678], ["Ge", 0.2459, 0.9959, 0.1678], ["Ge", 0.0041, 0.7541, 0.1678], ["Ge", 0.2459, 0.4959, 0.1678], ["Ge", 0.5041, 0.2541, 0.1678], ["Ge", 0.7459, 0.9959, 0.1678], ["Ge", 0.5041, 0.7541, 0.1678], ["Ge", 0.7459, 0.4959, 0.1678], ["Ge", 0.125, 0.125, 0.1273], ["Ge", 0.375, 0.375, 0.1273], ["Ge", 0.125, 0.625, 0.1273], ["Ge", 0.375, 0.875, 0.1273], ["Ge", 0.625, 0.125, 0.1273], ["Ge", 0.875, 0.375, 0.1273], ["Ge", 0.625, 0.625, 0.1273], ["Ge", 0.875, 0.875, 0.1273], ["Ge", 0.0085, 0.9937, 0.0845], ["Ge", 0.2454, 0.2572, 0.0863], ["Ge", 0.0044, 0.4941, 0.0859], ["Ge", 0.2522, 0.7557, 0.0852], ["Ge", 0.507, 0.9923, 0.0861], ["Ge", 0.748, 0.2498, 0.0864], ["Ge", 0.5032, 0.4921, 0.0866], ["Ge", 0.7397, 0.7604, 0.0844], ["Ge", 0.1286, 0.376, 0.0415], ["Sn", 0.3763, 0.1243, 0.0451], ["Ge", 0.1424, 0.886, 0.0398], ["Sn", 0.3849, 0.6254, 0.0421], ["Ge", 0.6132, 0.3584, 0.0449], ["Sn", 0.8848, 0.1317, 0.0416], ["Ge", 0.6228, 0.8827, 0.0371], ["Sn", 0.8734, 0.6274, 0.0448], ["Ge", 0.024, 0.2473, 0.9949], ["Ge", 0.2349, 0.0489, 0.9913], ["Ge", 0.0386, 0.7269, 0.0066], ["Ge", 0.2349, 0.5142, 0.9997], ["Ge", 0.5281, 0.2102, 0.9963], ["Ge", 0.7477, 0.0212, 0.9946], ["Ge", 0.4824, 0.7707, 0.9936], ["Ge", 0.7322, 0.4881, 0.0092], ["O", 0.2894, 0.472, 0.9547], ["B", 0.279, 0.7742, 0.9484], ["B", 0.1447, 0.5581, 0.7218], ["O", 0.8478, 0.2813, 0.4535], ["O", 0.9061, 0.3783, 0.8192], ["O", 0.7603, 0.8871, 0.6886], ["B", 0.831, 0.7692, 0.5918], ["O", 0.1297, 0.1229, 0.4396], ["B", 0.3084, 0.8721, 0.7539], ["B", 0.3604, 0.2899, 0.4891], ["O", 0.4143, 0.3908, 0.6093], ["O", 0.8376, 0.4229, 0.915], ["O", 0.6348, 0.6836, 0.8343], ["B", 0.3431, 0.0583, 0.7969], ["O", 0.6398, 0.567, 0.703], ["O", 0.8104, 0.7372, 0.8246], ["O", 0.6834, 0.0439, 0.6555], ["O", 0.3156, 0.0528, 0.9474], ["O", 0.2709, 0.3384, 0.563], ["O", 0.0606, 0.4554, 0.8554], ["B", 0.421, 0.2806, 0.8622], ["O", 0.7269, 0.0568, 0.5884], ["O", 0.4453, 0.0364, 0.5459], ["O", 0.11, 0.169, 0.7908], ["B", 0.954, 0.5808, 0.6989], ["O", 0.3482, 0.9666, 0.7728], ["B", 0.7472, 0.3038, 0.6747], ["O", 0.6624, 0.8942, 0.8313], ["O", 0.5191, 0.2151, 0.8618], ["O", 0.7607, 0.7168, 0.7247], ["O", 0.6815, 0.8514, 0.5159], ["B", 0.2952, 0.5979, 0.678], ["O", 0.6461, 0.0636, 0.8685], ["O", 0.8083, 0.0198, 0.7612], ["B", 0.0188, 0.4214, 0.5022], ["O", 0.2399, 0.5265, 0.8887], ["B", 0.0224, 0.0584, 0.5766], ["O", 0.7519, 0.3752, 0.5735], ["O", 0.1539, 0.9443, 0.6634], ["O", 0.3091, 0.6717, 0.9343], ["B", 0.6365, 0.6431, 0.9521], ["O", 0.801, 0.9343, 0.8792], ["O", 0.2912, 0.8281, 0.5303], ["O", 0.5276, 0.305, 0.7671], ["B", 0.9097, 0.9592, 0.7566], ["O", 0.336, 0.7628, 0.7653], ["O", 0.883, 0.0472, 0.675], ["B", 0.9681, 0.7112, 0.6388], ["O", 0.7326, 0.3113, 0.508], ["Si", 0.1601, 0.4231, 0.5685], ["B", 0.5322, 0.433, 0.5009], ["O", 0.2611, 0.8382, 0.6062], ["B", 0.3279, 0.5534, 0.926], ["B", 0.4712, 0.3732, 0.6435], ["B", 0.8082, 0.821, 0.7172], ["B", 0.441, 0.2253, 0.7601], ["O", 0.255, 0.2447, 0.673], ["O", 0.7229, 0.3106, 0.6359], ["O", 0.7134, 0.6218, 0.9231], ["O", 0.4384, 0.2262, 0.5702], ["O", 0.1256, 0.2862, 0.7341], ["B", 0.4112, 0.112, 0.9356], ["O", 0.4444, 0.5357, 0.9143], ["O", 0.2007, 0.5333, 0.5932], ["O", 0.0137, 0.002, 0.7674], ["B", 0.7864, 0.7985, 0.5228], ["O", 0.1836, 0.0719, 0.7155], ["Si", 0.1467, 0.1963, 0.6985], ["O", 0.5549, 0.9329, 0.4686], ["O", 0.1099, 0.4499, 0.5253], ["O", 0.0054, 0.048, 0.8334], ["O", 0.9869, 0.7839, 0.9626], ["O", 0.9517, 0.1034, 0.8962], ["O", 0.1222, 0.6121, 0.9874], ["B", 0.638, 0.2752, 0.7758], ["O", 0.4276, 0.3829, 0.4962], ["O", 0.3527, 0.834, 0.9736], ["B", 0.6925, 0.3709, 0.54], ["O", 0.0985, 0.9813, 0.5907], ["Si", 0.8926, 0.9827, 0.9106], ["O", 0.8779, 0.8125, 0.4985], ["O", 0.3529, 0.6567, 0.7066], ["O", 0.4083, 0.1548, 0.7897], ["B", 0.7763, 0.994, 0.6734], ["B", 0.1937, 0.965, 0.6998], ["O", 0.8112, 0.3841, 0.9823], ["B", 0.8754, 0.3763, 0.9491], ["O", 0.047, 0.7825, 0.6221], ["O", 0.2739, 0.3053, 0.4623], ["O", 0.614, 0.4371, 0.8937], ["O", 0.4306, 0.3965, 0.8655], ["O", 0.1212, 0.1417, 0.9766], ["B", 0.7027, 0.9642, 0.8605], ["B", 0.9998, 0.2638, 0.5888], ["O", 0.0291, 0.5357, 0.7251], ["O", 0.0538, 0.3669, 0.5922], ["B", 0.2991, 0.6756, 0.7414], ["O", 0.6488, 0.1271, 0.439], ["O", 0.9949, 0.6616, 0.6733], ["Si", 0.3453, 0.7934, 0.572], ["O", 0.6398, 0.1192, 0.9779], ["O", 0.914, 0.0285, 0.5641], ["O", 0.891, 0.2503, 0.6037], ["O", 0.6709, 0.1641, 0.7668], ["O", 0.9981, 0.9484, 0.4675], ["B", 0.4213, 0.1501, 0.5404], ["O", 0.5712, 0.7413, 0.9525], ["O", 0.2767, 0.0544, 0.8299], ["O", 0.3111, 0.2385, 0.8608], ["O", 0.2428, 0.8476, 0.4624], ["B", 0.6168, 0.4621, 0.6868], ["O", 0.3781, 0.2231, 0.7268], ["O", 0.1424, 0.143, 0.8741], ["B", 0.7471, 0.6103, 0.7089], ["B", 0.4965, 0.4575, 0.8913], ["B", 0.7909, 0.3116, 0.6037], ["O", 0.8633, 0.2048, 0.7862], ["O", 0.0293, 0.1891, 0.6732], ["B", 0.6989, 0.7841, 0.8279], ["O", 0.0065, 0.8994, 0.909], ["O", 0.3559, 0.6551, 0.5759], ["O", 0.3066, 0.6724, 0.4829], ["O", 0.8288, 0.9926, 0.952], ["O", 0.8217, 0.8829, 0.6023], ["O", 0.6791, 0.3666, 0.6988], ["O", 0.9027, 0.8564, 0.7381], ["B", 0.5448, 0.1132, 0.879], ["B", 0.1544, 0.4871, 0.8721], ["O", 0.8038, 0.734, 0.5554], ["O", 0.1157, 0.6488, 0.4272], ["B", 0.8394, 0.3114, 0.4917], ["O", 0.4722, 0.0635, 0.9056], ["B", 0.9152, 0.1608, 0.678], ["O", 0.8418, 0.5458, 0.699], ["O", 0.4672, 0.8593, 0.5777], ["O", 0.0999, 0.3704, 0.795], ["B", 0.8286, 0.3124, 0.799], ["B", 0.0596, 0.8346, 0.9365], ["O", 0.1991, 0.5339, 0.6874], ["B", 0.7481, 0.6418, 0.8381], ["B", 0.3647, 0.2487, 0.6885], ["B", 0.0205, 0.3973, 0.822], ["O", 0.6267, 0.5686, 0.9831], ["O", 0.5892, 0.4248, 0.5357], ["O", 0.8457, 0.8703, 0.4321], ["Si", 0.1397, 0.8857, 0.6216], ["O", 0.5352, 0.4609, 0.6583], ["O", 0.3313, 0.6095, 0.6411], ["O", 0.1778, 0.8308, 0.9387], ["O", 0.5803, 0.4953, 0.4717], ["O", 0.2445, 0.8785, 0.7202], ["O", 0.8671, 0.6913, 0.6193], ["B", 0.1093, 0.2726, 0.7724], ["O", 0.4477, 0.2166, 0.9519], ["O", 0.4559, 0.2756, 0.6655], ["B", 0.6473, 0.041, 0.618], ["O", 0.6527, 0.752, 0.4575], ["O", 0.5353, 0.0265, 0.6088], ["O", 0.9778, 0.3171, 0.9512], ["O", 0.2025, 0.6126, 0.7512], ["B", 0.2965, 0.5948, 0.6038], ["O", 0.7179, 0.3491, 0.7925], ["B", 0.0419, 0.0742, 0.7971], ["B", 0.2822, 0.7842, 0.4943], ["B", 0.2452, 0.1432, 0.8543], ["B", 0.0357, 0.0982, 0.8681], ["B", 0.9053, 0.8769, 0.4665], ["B", 0.3738, 0.3185, 0.5812], ["B", 0.8218, 0.989, 0.5845], ["B", 0.7818, 0.129, 0.7715], ["O", 0.0023, 0.4753, 0.4676], ["Si", 0.735, 0.5042, 0.898], ["O", 0.7851, 0.5473, 0.8565], ["O", 0.0578, 0.171, 0.5743], ["O", 0.837, 0.2423, 0.6897], ["O", 0.9354, 0.343, 0.5131], ["B", 0.6284, 0.8473, 0.4803], ["O", 0.3804, 0.1826, 0.5047], ["B", 0.4844, 0.9759, 0.5772]]}, "structure_after_r2scan": {"lattice_angstrom": [[11.592, 0.0, 0.0], [0.0, 11.592, 0.0], [0.0, 0.0, 34.531]], "sites_fractional": [["Ge", 0.0706, 0.9916, 0.4329], ["Ge", 0.2169, 0.2377, 0.4216], ["Ge", 0.0354, 0.5199, 0.4198], ["Ge", 0.2374, 0.7304, 0.4262], ["Ge", 0.5394, 0.0118, 0.4184], ["Ge", 0.7349, 0.2204, 0.4198], ["Ge", 0.598, 0.5514, 0.4253], ["Ge", 0.7425, 0.7812, 0.4153], ["Ge", 0.1254, 0.3745, 0.3765], ["Sn", 0.3748, 0.1243, 0.3838], ["Ge", 0.13, 0.8663, 0.3743], ["Sn", 0.3946, 0.6055, 0.3853], ["Ge", 0.617, 0.3713, 0.3806], ["Sn", 0.8947, 0.1068, 0.3814], ["Ge", 0.6264, 0.8848, 0.3694], ["Sn", 0.8669, 0.6199, 0.3828], ["Ge", 0.0002, 0.2524, 0.3358], ["Ge", 0.2493, 0.9981, 0.3361], ["Ge", 0.995, 0.7487, 0.3361], ["Ge", 0.2526, 0.499, 0.3369], ["Ge", 0.5019, 0.2505, 0.3367], ["Ge", 0.7568, 0.004, 0.333], ["Ge", 0.4972, 0.7489, 0.336], ["Ge", 0.7426, 0.4895, 0.3366], ["Ge", 0.125, 0.125, 0.2951], ["Ge", 0.375, 0.375, 0.2951], ["Ge", 0.125, 0.625, 0.2951], ["Ge", 0.375, 0.875, 0.2951], ["Ge", 0.625, 0.125, 0.2951], ["Ge", 0.875, 0.375, 0.2951], ["Ge", 0.625, 0.625, 0.2951], ["Ge", 0.875, 0.875, 0.2951], ["Ge", 0.0041, 0.9959, 0.2546], ["Ge", 0.2459, 0.2541, 0.2546], ["Ge", 0.0041, 0.4959, 0.2546], ["Ge", 0.2459, 0.7541, 0.2546], ["Ge", 0.5041, 0.9959, 0.2546], ["Ge", 0.7459, 0.2541, 0.2546], ["Ge", 0.5041, 0.4959, 0.2546], ["Ge", 0.7459, 0.7541, 0.2546], ["Ge", 0.125, 0.375, 0.2112], ["Sn", 0.375, 0.125, 0.2112], ["Ge", 0.125, 0.875, 0.2112], ["Sn", 0.375, 0.625, 0.2112], ["Ge", 0.625, 0.375, 0.2112], ["Sn", 0.875, 0.125, 0.2112], ["Ge", 0.625, 0.875, 0.2112], ["Sn", 0.875, 0.625, 0.2112], ["Ge", 0.0041, 0.2541, 0.1678], ["Ge", 0.2459, 0.9959, 0.1678], ["Ge", 0.0041, 0.7541, 0.1678], ["Ge", 0.2459, 0.4959, 0.1678], ["Ge", 0.5041, 0.2541, 0.1678], ["Ge", 0.7459, 0.9959, 0.1678], ["Ge", 0.5041, 0.7541, 0.1678], ["Ge", 0.7459, 0.4959, 0.1678], ["Ge", 0.125, 0.125, 0.1273], ["Ge", 0.375, 0.375, 0.1273], ["Ge", 0.125, 0.625, 0.1273], ["Ge", 0.375, 0.875, 0.1273], ["Ge", 0.625, 0.125, 0.1273], ["Ge", 0.875, 0.375, 0.1273], ["Ge", 0.625, 0.625, 0.1273], ["Ge", 0.875, 0.875, 0.1273], ["Ge", 0.0056, 0.9961, 0.0851], ["Ge", 0.2434, 0.2587, 0.0872], ["Ge", 0.0015, 0.4962, 0.0863], ["Ge", 0.2491, 0.7585, 0.0856], ["Ge", 0.5045, 0.9936, 0.0873], ["Ge", 0.7466, 0.2506, 0.0878], ["Ge", 0.5026, 0.4928, 0.088], ["Ge", 0.7393, 0.7584, 0.085], ["Ge", 0.1239, 0.3756, 0.0425], ["Sn", 0.3707, 0.1231, 0.0467], ["Ge", 0.135, 0.8862, 0.0405], ["Sn", 0.3815, 0.6244, 0.0442], ["Ge", 0.6102, 0.3571, 0.0476], ["Sn", 0.8786, 0.1322, 0.0423], ["Ge", 0.6177, 0.8813, 0.0395], ["Sn", 0.8679, 0.6243, 0.0435], ["Ge", 0.0149, 0.2504, 0.9971], ["Ge", 0.2249, 0.0483, 0.9955], ["Ge", 0.0334, 0.7268, 0.0081], ["Ge", 0.2313, 0.516, 0.0034], ["Ge", 0.5205, 0.2111, 0.0001], ["Ge", 0.7356, 0.0199, 0.9996], ["Ge", 0.4768, 0.7715, 0.9979], ["Ge", 0.7236, 0.4843, 0.0107], ["O", 0.2983, 0.4816, 0.9586], ["B", 0.2738, 0.7799, 0.9515], ["B", 0.1306, 0.5397, 0.7023], ["O", 0.8241, 0.267, 0.4589], ["O", 0.8375, 0.3769, 0.8183], ["O", 0.7603, 0.8888, 0.6786], ["B", 0.8262, 0.8057, 0.5875], ["O", 0.1301, 0.1281, 0.4432], ["B", 0.2475, 0.8719, 0.7512], ["B", 0.3389, 0.3335, 0.4855], ["O", 0.3662, 0.4076, 0.6131], ["O", 0.8261, 0.4204, 0.9148], ["O", 0.605, 0.698, 0.8501], ["B", 0.2823, 0.0529, 0.7976], ["O", 0.6347, 0.5908, 0.6897], ["O", 0.7652, 0.7438, 0.8224], ["O", 0.6758, 0.0454, 0.6465], ["O", 0.3056, 0.0539, 0.9516], ["O", 0.2354, 0.3727, 0.5615], ["O", 0.9929, 0.4465, 0.8543], ["B", 0.3972, 0.2753, 0.8666], ["O", 0.7049, 0.045, 0.578], ["O", 0.4409, 0.0791, 0.5386], ["O", 0.0481, 0.1953, 0.793], ["B", 0.946, 0.5676, 0.6787], ["O", 0.2771, 0.9551, 0.7766], ["B", 0.7052, 0.3185, 0.6758], ["O", 0.6341, 0.9066, 0.84], ["O", 0.496, 0.2109, 0.8617], ["O", 0.7855, 0.7129, 0.7112], ["O", 0.6313, 0.8664, 0.5117], ["B", 0.278, 0.6201, 0.6647], ["O", 0.6407, 0.0776, 0.8764], ["O", 0.7603, 0.0216, 0.7556], ["B", 0.9888, 0.4283, 0.4992], ["O", 0.172, 0.5291, 0.8847], ["B", 0.0048, 0.1104, 0.5801], ["O", 0.7164, 0.3907, 0.5746], ["O", 0.1461, 0.9878, 0.6579], ["O", 0.3057, 0.6783, 0.936], ["B", 0.6237, 0.6384, 0.9562], ["O", 0.7847, 0.9328, 0.885], ["O", 0.2616, 0.8864, 0.5215], ["O", 0.4667, 0.295, 0.7651], ["B", 0.8689, 0.9722, 0.7557], ["O", 0.2731, 0.759, 0.7584], ["O", 0.863, 0.0663, 0.6744], ["B", 0.9736, 0.7325, 0.6305], ["O", 0.7035, 0.3124, 0.5109], ["Si", 0.1279, 0.4617, 0.5649], ["B", 0.511, 0.4544, 0.4997], ["O", 0.2507, 0.8942, 0.5974], ["B", 0.3437, 0.5668, 0.9353], ["B", 0.4256, 0.3923, 0.6466], ["B", 0.8082, 0.8268, 0.7084], ["B", 0.3889, 0.207, 0.7576], ["O", 0.2158, 0.251, 0.6731], ["O", 0.6837, 0.3233, 0.6367], ["O", 0.7023, 0.6128, 0.9282], ["O", 0.3928, 0.2485, 0.5718], ["O", 0.1124, 0.3001, 0.7377], ["B", 0.4, 0.1145, 0.94], ["O", 0.4447, 0.545, 0.9158], ["O", 0.173, 0.5807, 0.583], ["O", 0.96, 0.0183, 0.7742], ["B", 0.7377, 0.8371, 0.525], ["O", 0.1227, 0.0831, 0.7171], ["Si", 0.1085, 0.2132, 0.7009], ["O", 0.5123, 0.9224, 0.4594], ["O", 0.075, 0.473, 0.5216], ["O", 0.9586, 0.0752, 0.8392], ["O", 0.9826, 0.7781, 0.9632], ["O", 0.9256, 0.1079, 0.905], ["O", 0.1236, 0.6161, 0.9903], ["B", 0.5779, 0.2684, 0.7729], ["O", 0.3987, 0.4342, 0.4896], ["O", 0.3461, 0.8352, 0.9781], ["B", 0.6596, 0.3765, 0.5409], ["O", 0.0717, 0.0185, 0.5874], ["Si", 0.8778, 0.9802, 0.9164], ["O", 0.8379, 0.869, 0.5067], ["O", 0.3152, 0.6829, 0.6961], ["O", 0.3537, 0.1429, 0.7883], ["B", 0.7662, 0.0008, 0.6668], ["B", 0.1539, 0.9866, 0.6973], ["O", 0.7897, 0.3785, 0.9808], ["B", 0.8618, 0.3744, 0.9493], ["O", 0.0554, 0.811, 0.6212], ["O", 0.2493, 0.3348, 0.4597], ["O", 0.602, 0.4322, 0.8937], ["O", 0.4063, 0.389, 0.8754], ["O", 0.1112, 0.1417, 0.9808], ["B", 0.6873, 0.9734, 0.8678], ["B", 0.9766, 0.3134, 0.5959], ["O", 0.0185, 0.5005, 0.6999], ["O", 0.0242, 0.4199, 0.5933], ["B", 0.2531, 0.6792, 0.7299], ["O", 0.6372, 0.1156, 0.4383], ["O", 0.9952, 0.6617, 0.661], ["Si", 0.3228, 0.8425, 0.5614], ["O", 0.6311, 0.1194, 0.9819], ["O", 0.8948, 0.0995, 0.5655], ["O", 0.8683, 0.2997, 0.6108], ["O", 0.6141, 0.1589, 0.7626], ["O", 0.9815, 0.9713, 0.4741], ["B", 0.4016, 0.1895, 0.5377], ["O", 0.5625, 0.739, 0.9562], ["O", 0.2186, 0.0614, 0.831], ["O", 0.2889, 0.2316, 0.8642], ["O", 0.1906, 0.8853, 0.455], ["B", 0.5872, 0.4851, 0.6825], ["O", 0.3417, 0.189, 0.7221], ["O", 0.1075, 0.1606, 0.8782], ["B", 0.7487, 0.6169, 0.6922], ["B", 0.4851, 0.4541, 0.8948], ["B", 0.7585, 0.3381, 0.6066], ["O", 0.8017, 0.2016, 0.7858], ["O", 0.9863, 0.2272, 0.6791], ["B", 0.6627, 0.7948, 0.8357], ["O", 0.9979, 0.906, 0.9128], ["O", 0.3225, 0.7038, 0.5635], ["O", 0.3096, 0.7409, 0.4737], ["O", 0.8168, 0.9767, 0.9585], ["O", 0.8567, 0.9178, 0.5946], ["O", 0.6395, 0.3884, 0.6986], ["O", 0.8821, 0.8735, 0.7351], ["B", 0.5318, 0.1185, 0.8826], ["B", 0.0882, 0.4875, 0.8689], ["O", 0.7484, 0.7795, 0.5593], ["O", 0.1217, 0.6351, 0.4367], ["B", 0.8112, 0.3121, 0.495], ["O", 0.4616, 0.0688, 0.9098], ["B", 0.8775, 0.1824, 0.6804], ["O", 0.8301, 0.5431, 0.6772], ["O", 0.4507, 0.8946, 0.5658], ["O", 0.0229, 0.3957, 0.7889], ["B", 0.7642, 0.3089, 0.7979], ["B", 0.0538, 0.8368, 0.9386], ["O", 0.2016, 0.5301, 0.6704], ["B", 0.716, 0.6528, 0.8435], ["B", 0.3261, 0.2467, 0.6878], ["B", 0.9509, 0.4041, 0.8198], ["O", 0.6114, 0.5654, 0.9874], ["O", 0.5527, 0.4242, 0.5355], ["O", 0.8372, 0.8869, 0.4364], ["Si", 0.1296, 0.9271, 0.6165], ["O", 0.4915, 0.4824, 0.6596], ["O", 0.3111, 0.6541, 0.6289], ["O", 0.1725, 0.8353, 0.9417], ["O", 0.5837, 0.5068, 0.4744], ["O", 0.1934, 0.8923, 0.7163], ["O", 0.8736, 0.7208, 0.6096], ["B", 0.0593, 0.295, 0.7726], ["O", 0.4369, 0.2185, 0.9565], ["O", 0.4164, 0.2965, 0.6696], ["B", 0.633, 0.0452, 0.6098], ["O", 0.6434, 0.7593, 0.4548], ["O", 0.5188, 0.0505, 0.6028], ["O", 0.967, 0.3217, 0.9536], ["O", 0.166, 0.5994, 0.7344], ["B", 0.2694, 0.6422, 0.5922], ["O", 0.6536, 0.3437, 0.7904], ["B", 0.9866, 0.0982, 0.8017], ["B", 0.2565, 0.8402, 0.4858], ["B", 0.2073, 0.1503, 0.8571], ["B", 0.9998, 0.1154, 0.8739], ["B", 0.8821, 0.9085, 0.4724], ["B", 0.3305, 0.3428, 0.5824], ["B", 0.8196, 0.0191, 0.5785], ["B", 0.7257, 0.1267, 0.7681], ["O", 0.9779, 0.4538, 0.4612], ["Si", 0.7215, 0.5026, 0.8997], ["O", 0.7649, 0.5595, 0.859], ["O", 0.0435, 0.2195, 0.5872], ["O", 0.7866, 0.2494, 0.6921], ["O", 0.9038, 0.3589, 0.5149], ["B", 0.5938, 0.8505, 0.4747], ["O", 0.3712, 0.2319, 0.5024], ["B", 0.4718, 0.01, 0.5688]]}, "definitions": "The barrier for holes is the channel's valence edge less the insulator's, and that for electrons is the insulator's conduction edge less the channel's. By our own rule, the glass's valence edge passes over one filled level for every 20 anions, which in oxides usually puts it 0.2 to 0.7 eV under the highest, and with nitrogen can put it further. Its conduction edge passes over up to as many empty levels that are spread over fewer than ten atoms.", "notes_on_the_results": {"caveats": ["The channel has next to no gap in this calculation, and any that the real one has would lower the barrier for electrons."]}, "run_times": ["r²SCAN and HSE06 on the channel's crystal in our DFT code (8 atoms): 55 s on 16 vCPUs (Intel Xeon).", "melt, quench and vibrations of the glass with PET-MAD, 6 runs (130 atoms): 2,673 to 3,858 s each on 4 vCPUs (AMD EPYC).", "r²SCAN relaxation of the glass in our DFT code, 6 runs (130 atoms): 301 to 851 s each on 16 vCPUs (AMD EPYC).", "levels of the glass in our DFT code, once with HSE06 and twice with dielectric-dependent PBE0, 6 runs (130 atoms): 257 to 444 s each on 16 vCPUs (AMD EPYC).", "melt and quench of the insulator on the channel with PET-MAD, 10 runs (267 atoms): 595 to 1,509 s each on 16 vCPUs (AMD EPYC, Intel Xeon).", "r²SCAN relaxation of the stack in our DFT code, 10 runs (267 atoms): 287 to 730 s each on 16 vCPUs (AMD EPYC, Intel Xeon)."]}